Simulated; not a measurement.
{"formula": "Bi2Se2S", "space_group": "Immm", "property": "refractive index and optical absorption", "method": {"name": "r²SCAN+rVV10 by independent particles, moved to HSE06's gap, without excitons, local fields, phonons or spin–orbit coupling", "program": "dft", "known_error": "In our test on PbTe, whose gap spin–orbit coupling nearly closes, this method falsely made it a solar cell of 28% efficiency."}, "notes": ["If p, d or f levels of Bi form a band edge, spin–orbit coupling mixes them, which can shrink the spread between polarisations.", "The onsets share the error of HSE06's gap. In our tests on 56 compounds of Tl, Pb or Bi, HSE06 without spin–orbit coupling missed the measured gap by 0.5 eV on average, and was usually too wide.", "Coordinates of k are in the reciprocal axes of the conventional cell.", "The remaining notes are on the crystal's structure and ground state.", "Without spin–orbit coupling, the gap in r²SCAN+rVV10 of a compound of Pb, Bi or Po can be far wider than the real one, as it is in PbTe and Bi₂Te₃.", "With spin–orbit coupling a gap in r²SCAN+rVV10 is usually too narrow, so it needn't be nearer the real one than the gap without."], "caution": "Some of these results are doubtful; see the notes after them.", "structure": {"cell": {"a": 4.053, "b": 5.861, "c": 12.232}, "sites": [["Bi", "4i", 0, 0, 0.1607], ["Se", "4j", 0.5, 0, 0.3312], ["S", "2b", 0, 0.5, 0.5]], "relaxed_in": "r²SCAN+rVV10", "starting_structure": "a calculated one from the Open Quantum Materials Database"}, "values": {"refractive_index_at_long_wavelengths": 4.46, "electronic_permittivity": 19.9, "refractive_index_at_589_nm": 5.48, "refractive_index_at_589_nm_by_polarisation": {"along a": 5.88, "along b": 6.23, "along c": 4.64}, "birefringence_at_long_wavelengths": 1.493, "birefringence_at_589_nm": 1.589, "abbe_number": null, "onset_of_direct_absorption_at_1_per_μm_eV": 0.87, "onset_above_band_gap_eV": 0.08, "onset_of_direct_absorption_at_10_per_μm_eV": 1.16, "direct_absorption_at_589_nm_per_μm": 42, "efficiency_of_an_ideal_solar_cell_0.5_μm_thick_by_direct_absorption_percent": 24.6}, "ground_state": {"method": "r²SCAN+rVV10", "program": "dft", "energy_above_hull_meV_per_atom": 77, "magnetic_order": "none"}, "notes_on_the_results": {"notes": ["Spin–orbit coupling takes much of HSE06's gap, so this spectrum, which lacks it, may be far from the real one.", "Every transition is moved up by 0.22 eV, which makes the least direct gap 0.85 eV, as in HSE06. The band gap in HSE06 is 0.80 eV, and without phonons nothing is absorbed between the two.", "The transition across r²SCAN+rVV10's least direct gap, at the zone-boundary point k = (0.5, 0.5, 0), is allowed: its Kane energy 2|p|²/m is 2.97 eV, as a mean over polarisations (0.12 along a, 8.8 along b and 0.00 along c).", "Some polarisation reaches 1 per μm at 0.85 eV, and at 1.32 eV all of them do, a spread of 0.46 eV. By axis, it is first reached at 1.32 eV along a, 0.85 eV along b and 1.30 eV along c.", "Up to 8 eV, the mean ε₂, smoothed by 0.1 eV, has a peak of 31 at 2.7 eV.", "Light of 589 nm lies above the direct gap, so the index there is the real part of a complex one, which we haven't tested and which can change fast with the wavelength. The mean index doesn't rise from 656 nm to 486, where it is 5.13 and 4.99, so it has no Abbe number.", "Sunlight (AM1.5G) offers 54.8 mA/cm² above the band gap of 0.80 eV, of which a film 500 nm thick on a mirror, with no reflection at its front, absorbs 52.1 by direct transitions. With only the radiative loss of a perfect absorber with that gap, a film's efficiency would be 24.6%.", "Spin–orbit coupling, which is left out, narrows the least direct gap by 0.75 eV, and may move the onsets by as much. A solar cell's efficiency could be far from this one.", "Spin–orbit coupling may invert these bands, which would make this spectrum's edge false.", "The remaining notes are on the crystal's structure and ground state.", "The crystal's relaxation began in space group Pnnm with 10 atoms in the primitive cell, and ended within 0.03 Å of the higher symmetry of space group Immm.", "The crystal lies 77 meV per atom above another structure of this formula, one built by analogy with a form of Bi₂Te₂S, in space group R-3m."]}, "run_times": {"this_property": ["HSE06 single point with band energies (5 atoms, 135 k-points, bands at 11 k-points): 22 s on 16 vCPUs (AMD EPYC).", "r²SCAN+rVV10 single point with independent-particle optics, 2 runs (5 atoms, 240 k-points): 19 s (1 k-point for the optics, 9 empty bands) and 5.5 min (27 empty bands, k·p interpolation between the k-points) on 4 vCPUs (AMD EPYC).", "Together these used 29 vCPU-minutes."]}}